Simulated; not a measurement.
{"formula": "Na2PbP2O7", "space_group": "P-1", "property": "refractive index and optical absorption", "method": {"name": "r²SCAN by independent particles, moved to HSE06's gap, without excitons, local fields, phonons or spin–orbit coupling", "program": "dft", "known_error": "In our tests on 54 crystals with direct gaps over 1.2 eV, it missed the refractive index measured below the gap by 3% on average, while Abbe numbers were about a quarter too high, and absorption near the edge was often only half the measured."}, "notes": ["If p, d or f levels of Pb form a band edge, spin–orbit coupling mixes them, which can brighten a weak or forbidden transition, though not one that parity forbids, and can shrink the spread between polarisations.", "The onsets share the error of HSE06's gap. In our tests on 56 compounds of Tl, Pb or Bi, HSE06 without spin–orbit coupling missed the measured gap by 0.5 eV on average, and was usually too wide.", "Coordinates of k are in the reciprocal axes of the conventional cell.", "The remaining notes are on the crystal's structure and ground state.", "The gap in r²SCAN is typically 20 to 30% too narrow, by our tests.", "With spin–orbit coupling a gap in r²SCAN is usually too narrow, so it needn't be nearer the real one than the gap without."], "caution": "Some of these results are doubtful; see the notes after them.", "structure": {"cell": {"a": 5.502, "b": 6.915, "c": 9.371, "alpha": 105.9, "beta": 96.77, "gamma": 108.7}, "sites": [["Na", "2i", 0.0909, 0.2856, 0.4927], ["Na", "2i", 0.3488, 0.6325, 0.2711], ["Pb", "2i", 0.1378, 0.1306, 0.8732], ["P", "2i", 0.2512, 0.6374, 0.8589], ["P", "2i", 0.4776, 0.8602, 0.6577], ["O", "2i", 0.0143, 0.6941, 0.8168], ["O", "2i", 0.2163, 0.4076, 0.7605], ["O", "2i", 0.2357, 0.0258, 0.342], ["O", "2i", 0.3257, 0.0134, 0.6748], ["O", "2i", 0.332, 0.6553, 0.5241], ["O", "2i", 0.3441, 0.6793, 0.027], ["O", "2i", 0.4962, 0.7978, 0.8137]], "relaxed_in": "r²SCAN", "starting_structure": "a measured one from the Crystallography Open Database"}, "values": {"refractive_index_at_long_wavelengths": 1.72, "electronic_permittivity": 2.95, "refractive_index_at_589_nm": 1.74, "refractive_index_at_589_nm_by_polarisation": {"at 25° from c": 1.73, "at 26° from a": 1.74, "at 41° from b": 1.75}, "birefringence_at_long_wavelengths": 0.016, "birefringence_at_589_nm": 0.019, "abbe_number": 43, "onset_of_direct_absorption_at_1_per_μm_eV": 5.79, "onset_above_band_gap_eV": 0.18, "onset_of_direct_absorption_at_10_per_μm_eV": 6.06, "direct_absorption_at_589_nm_per_μm": 0, "efficiency_of_an_ideal_solar_cell_0.5_μm_thick_by_direct_absorption_percent": 0.0}, "ground_state": {"method": "r²SCAN", "program": "dft", "energy_above_hull_meV_per_atom": 0, "magnetic_order": "none"}, "notes_on_the_results": {"notes": ["Every transition is moved up by 0.80 eV, which makes the least direct gap 5.62 eV, as in HSE06. That is also its band gap.", "The transition across r²SCAN's least direct gap, at the zone-boundary point k = (0.5, −0.5, 0), is forbidden or nearly so: its Kane energy 2|p|²/m is under 0.01 eV. The first transition at that point whose mean Kane energy is 1 eV or more lies 0.52 eV higher.", "Some polarisation reaches 1 per μm at 5.68 eV, and at 6.07 eV all of them do, a spread of 0.39 eV. The first polarisation lies at 9° from b and the last nearly perpendicular to the ab plane, 87° apart.", "Up to 13 eV, the mean ε₂, smoothed, has peaks of 2.1 at 6.3 eV, 3.8 at 7.7 eV and 2.6 at 11.2 eV.", "Spin–orbit coupling, which is left out, narrows the least direct gap by 0.32 eV, and may move the onsets by as much."]}, "run_times": {"this_property": ["HSE06 single point with band energies (24 atoms, 24 k-points, bands at 5 k-points): 37 s on 16 vCPUs (AMD EPYC).", "r²SCAN single point with independent-particle optics, 2 runs (24 atoms, 60 k-points): 15 s (1 k-point for the optics, 45 empty bands) and 3.7 min (70 empty bands) on 16 vCPUs (AMD EPYC).", "Together these used 73 vCPU-minutes."]}}